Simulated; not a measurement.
{"formula": "Ru", "space_group": "P6_3/mmc", "property": "shifts of the vibrations at Γ with pressure", "method": {"name": "harmonic modes at Γ, from force constants by perturbation theory in r²SCAN, in cells with 2% less and more volume, with the shape and atoms relaxed", "program": "The DFT code, with our own scripts for the modes and their slopes", "known_error": "In our only test on a metal, Sb, the slope was nearly twice the measured one, while in 14 insulators without moments, half of 62 measured slopes, all under 10 cm⁻¹ per GPa, were met within 0.4."}, "notes": ["A Grüneisen parameter is −d ln ν/d ln V, and a slope is that times the frequency over the bulk modulus, both at zero pressure and 0 K.", "In our tests, two codes' Grüneisen parameters differed by up to 0.15 for lines above 170 cm⁻¹, and mostly by up to 0.4 for those from 90 to 150, and none under 90 was compared.", "The k-points can move a metal's low modes far: in our tests a denser mesh raised one by half in one metal, and made a large imaginary one real in another."], "structure": {"cell": {"a": 2.704, "c": 4.261}, "sites": [["Ru", "2c", "1/3", "2/3", 0.25]], "relaxed_in": "r²SCAN", "starting_structure": "a measured one from the Crystallography Open Database"}, "values": {"highest_mode_slope_cm-1_per_GPa": 2.1, "highest_mode_gruneisen_parameter": 2.73, "least_gruneisen_parameter_of_modes_from_50_cm-1": 1.4, "modes": [{"frequency_cm-1": 198, "symmetry": "E2g", "allowed_in": "Raman", "gruneisen_parameter": 1.4, "slope_cm-1_per_GPa": 0.8}, {"frequency_cm-1": 259, "symmetry": "B1g", "allowed_in": "neither Raman nor infrared", "gruneisen_parameter": 2.73, "slope_cm-1_per_GPa": 2.1}], "bulk_modulus_GPa": 338, "percent_change_of_axes_for_1_percent_of_volume": {"a": 0.35, "c": 0.3}}, "measured": ["Measured: bulk modulus 320.8 GPa (hcp).", "Measured: bulk modulus 320.8 GPa (298 K, isothermal).", "Measured: bulk modulus 321 GPa (hexagonal)."], "ground_state": {"method": "r²SCAN", "program": "dft", "energy_above_hull_meV_per_atom": 0, "magnetic_order": "none"}, "notes_on_the_results": {"notes": ["A separate calculation of its harmonic spectrum, by frozen waves, found no imaginary mode at its own wavevectors."]}, "run_times": {"this_property": ["r²SCAN relaxation in a fixed cell, 5 runs (2 atoms, 9,216 k-points, 1 step): 7 to 9 s each on 4 vCPUs (AMD EPYC), summing to 40 s.", "r²SCAN DFPT Γ-point phonons with their ground state, 3 runs (2 atoms, 9,216 k-points): 34 to 80 s each on 16 vCPUs (AMD EPYC), summing to 2.7 min.", "Together these used 46 vCPU-minutes."]}}